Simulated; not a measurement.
{"material": "amorphous C₆₀H₄₀ at 1.737 g/cm³", "nominal_atomic_percent": {"C": 60.0, "H": 40.0}, "how_its_cells_were_made": "Learned potentials (NEPs) cooled 6 melts of about 140 atoms (starting temperature 4000 K) at 8.8 to 35 K/ps, at the stated density. Of several coolings of each, the amorphous one of lowest energy was annealed by the learned potential PET-MAD. The amorphous ones were 5 from NEP89. VASP, in r²SCAN+rVV10 without spin, then relaxed each glass's atoms at 0 K. Springs hindered gas molecules from forming while it was hot. The density is an input. So fast a quench leaves far more dangling bonds than a real film has, and the composition may really crystallise or unmix.", "remarks": ["Some of these results are doubtful; see the notes after them."], "cell": "Number 2 of 5. One cell's values scatter about the glass's.", "atoms_in_the_cell": {"C": 84, "H": 56}, "structure": {"method": "A learned potential's quench, last relaxed in r²SCAN+rVV10 by our DFT code.", "cubic_cell_side_angstrom": 10.061, "positions_angstrom": {"C": [[5.62, 1.73, 2.22], [2.0, 2.36, 7.59], [6.76, 2.11, 6.48], [0.29, 6.33, 3.82], [8.2, 5.17, 0.03], [0.67, 5.61, 5.11], [3.78, 1.57, 9.18], [9.67, 5.1, 10.03], [9.78, 3.11, 1.48], [4.19, 8.22, 4.61], [4.03, 3.65, 8.03], [5.14, 1.14, 1.1], [6.37, 7.9, 5.8], [3.24, 2.56, 8.3], [3.67, 1.82, 4.86], [6.07, 4.59, 7.53], [6.0, 6.94, 3.63], [0.86, 9.45, 5.88], [3.72, 7.02, 2.54], [0.14, 3.5, 6.17], [2.41, 4.52, 6.49], [2.36, 7.12, 2.81], [6.13, 3.01, 2.22], [4.37, 8.71, 6.99], [8.79, 0.88, 0.71], [7.72, 8.91, 3.89], [6.06, 5.6, 3.41], [6.81, 3.33, 3.46], [6.24, 7.66, 8.15], [9.7, 4.91, 5.96], [1.92, 7.98, 3.79], [8.89, 6.56, 8.42], [8.49, 0.64, 5.51], [7.81, 3.07, 6.96], [1.51, 4.98, 1.6], [2.19, 4.04, 2.59], [7.02, 7.53, 6.98], [8.73, 9.49, 4.85], [5.02, 8.3, 8.15], [5.11, 9.71, 1.16], [6.94, 4.61, 3.91], [5.59, 3.19, 9.85], [10.04, 5.97, 8.92], [1.53, 1.04, 7.53], [2.47, 5.1, 0.36], [7.43, 1.6, 5.23], [10.0, 8.9, 4.98], [2.31, 9.96, 8.15], [4.24, 6.56, 1.22], [8.43, 8.52, 2.64], [6.37, 0.99, 7.43], [7.82, 6.18, 9.26], [9.41, 1.19, 6.4], [9.22, 2.57, 6.93], [1.16, 6.33, 2.35], [8.55, 5.36, 6.59], [8.93, 9.89, 9.68], [5.39, 3.85, 8.53], [5.02, 8.36, 5.78], [6.58, 6.91, 9.38], [2.8, 8.5, 4.71], [2.25, 9.06, 5.89], [9.71, 8.15, 2.64], [3.03, 9.24, 6.99], [7.48, 2.17, 4.03], [5.01, 5.15, 6.57], [4.64, 7.5, 3.5], [3.72, 4.52, 6.99], [0.54, 0.54, 6.64], [0.25, 4.42, 0.99], [0.28, 7.35, 1.57], [7.42, 4.55, 1.0], [4.85, 1.98, 10.05], [1.97, 5.41, 5.44], [8.42, 6.86, 7.01], [6.34, 3.68, 0.94], [9.43, 2.19, 0.31], [3.21, 6.39, 0.13], [1.88, 0.53, 2.1], [1.51, 3.49, 6.84], [7.02, 7.62, 4.48], [3.22, 0.34, 9.2], [0.42, 7.94, 3.93], [7.52, 4.4, 7.13]], "H": [[4.98, 7.31, 0.96], [6.86, 0.05, 7.17], [9.56, 6.9, 0.98], [2.76, 5.85, 4.84], [4.06, 2.64, 4.26], [3.09, 4.52, 2.99], [5.24, 4.86, 5.54], [7.84, 8.39, 1.74], [2.6, 1.75, 4.72], [9.57, 2.57, 7.97], [1.85, 9.57, 1.74], [4.81, 5.63, 1.26], [7.66, 4.83, 4.69], [0.93, 5.96, 8.41], [3.71, 6.31, 9.23], [5.88, 2.69, 6.2], [8.92, 3.21, 2.15], [9.14, 7.44, 6.44], [4.47, 8.31, 9.08], [2.52, 3.12, 2.1], [0.3, 3.05, 5.16], [5.3, 0.83, 7.39], [7.83, 6.91, 4.64], [2.87, 0.72, 2.53], [8.35, 8.99, 9.88], [6.94, 9.65, 3.71], [4.98, 6.24, 6.56], [3.5, 9.67, 9.93], [1.57, 3.77, 3.44], [2.54, 7.26, 0.06], [0.29, 2.0, 9.81], [0.48, 2.63, 2.09], [5.21, 5.16, 2.91], [1.95, 4.8, 9.52], [8.09, 1.63, 3.3], [7.89, 4.56, 1.97], [4.14, 0.89, 4.56], [8.6, 0.21, 8.71], [4.15, 9.27, 1.43], [1.71, 1.2, 1.27], [0.9, 7.94, 0.88], [6.65, 7.59, 0.18], [5.46, 9.3, 0.22], [9.26, 0.51, 1.62], [3.88, 2.01, 5.91], [9.32, 6.05, 3.57], [1.59, 9.23, 8.56], [1.13, 0.65, 2.88], [8.76, 2.72, 9.69], [5.77, 6.22, 9.59], [6.63, 1.23, 8.46], [5.69, 1.15, 3.12], [9.97, 9.59, 9.57], [5.8, 9.4, 1.95], [3.23, 4.33, 0.51], [7.74, 1.04, 0.95]]}}, "density": {"method": "It's an input.", "g_per_cm3": 1.74}, "pressure": {"method": "The static pressure at that density, in r²SCAN+rVV10 by our DFT code.", "known_error": "It was within 1.5 GPa of VASP's in 19 films. It depends on the quench, and isn't a prediction of a deposited film's stress.", "gpa": 3.4}, "thermal_conductivity": {"method": "Calculated by the harmonic theory of Allen and Feldman, in r²SCAN+rVV10 without spin, by our plane-wave PAW DFT code. That relaxed the cell's atoms again at its volume, to 0.003 eV/Å, and found its force constants by perturbation theory, at 500 eV and the k-point (¼, ¼, ¼). They were interpolated to 4×4×4 wavevectors. The long-ranged forces of the Born charges are left out in this cell, where the filled and empty levels at that k-point, which may be a defect's, lie within 0.5 eV, and the levels there are smeared by 0.05 eV. A mode's diffusivity sums its couplings to the others by the heat flux, and we gave that sum's delta function a Gaussian's standard deviation of 2.5 meV, which is four spacings of the lower half of the modes. The modes have Bose–Einstein statistics, and the structure is frozen at every temperature. Anharmonicity, the long free paths of sound waves, any electrons' heat and a film's interfaces are left out.", "known_error": "It failed its check, and can read far too low. For 17 films of silicon nitride, silicon and carbon at room temperature, it gave a median 0.7 of the measured value, and 0.4 to 1.0 for eight in ten. It told them apart no better than one constant does. Hydrogenated silicon came out at a third of the measured value, and a bulk diamond-like carbon at under a tenth. Three carbon films read 0.8 to 1.5 at room temperature, and 0.4 to 0.9 at 100 K.", "at_300_k_w_per_m_k": 0.974, "along_x_y_and_z_at_300_k_w_per_m_k": [1.26, 0.86, 0.802], "by_temperature_w_per_m_k": {"100 K": 0.333, "150 K": 0.529, "200 K": 0.704, "250 K": 0.852, "300 K": 0.974, "400 K": 1.16, "500 K": 1.28, "600 K": 1.36}}, "notes_on_the_results": {"remarks": ["1 of the 6 melts ended with crystallites or stacked layers, and is left out.", "The cells together hold free molecules, which a real film might lose: 2 CH4."]}, "run_times": ["r²SCAN+rVV10 relaxation, perturbation theory and Allen–Feldman sums in our DFT code (140 atoms): 684 s on 16 vCPUs (AMD EPYC)."]}